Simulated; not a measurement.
{"formula": "Cr7C3", "space_group": "Pnma", "property": "phonon spectrum", "method": {"name": "harmonic phonons by finite displacements in r²SCAN", "program": "The DFT code for the forces and phonopy 4.13 for the interpolation, with our own scripts for the force constants and sums", "known_error": "Our tests against measurement had no spectrum whose electrons changed their state."}, "notes": ["Those differ slightly, which adds to the error of any difference between the runs, and can by itself fail a check.", "Wavevectors q are in the reciprocal axes of the conventional cell.", "The remaining notes are on the crystal's structure and ground state.", "r²SCAN puts the magnetic metals Cr, Fe and Co too low in energy beside many of their compounds, so one that has been made can seem unstable, most of all where that element is among its competing phases.", "r²SCAN can give a metal moments that are too large, or that the real one lacks, and can choose the wrong order."], "caution": "Some of these results are doubtful; see the notes after them.", "values": {"has_imaginary_modes": null, "highest_frequency_cm-1": null, "mean_frequency_cm-1": null, "zero_point_energy_meV_per_atom": null, "vibrational_entropy_J_per_K_mol_atoms": null, "isochoric_heat_capacity_J_per_K_mol_atoms": null}, "structure": {"cell": {"a": 4.501, "b": 6.944, "c": 11.961}, "sites": [["Cr", "4c", 0.0566, 0.25, 0.1235], ["Cr", "4c", 0.2561, 0.25, 0.7027], ["Cr", "4c", 0.2704, 0.25, 0.9141], ["Cr", "8d", 0.0485, 0.0642, 0.3103], ["Cr", "8d", 0.2527, 0.0665, 0.5171], ["C", "4c", 0.4584, 0.25, 0.063], ["C", "8d", 0.035, 0.0319, 0.8486]], "relaxed_in": "r²SCAN", "starting_structure": "a measured one from the Crystallography Open Database"}, "ground_state": {"method": "r²SCAN", "program": "dft", "energy_above_hull_meV_per_atom": 77, "magnetic_order": "antiferromagnetic"}, "notes_on_the_results": {"notes": ["The spectrum isn't settled, since shifts of the atoms by about 0.003 Å changed the energy or the moments by more than harmonic forces allow.", "So the following numbers, which the forces give all the same, don't count as values. They may be far off, and show neither that the crystal is stable nor that it would distort. They were found by frozen waves at 8 distinct wavevectors, interpolated by phonopy from a superlattice that is at least 9 Å across. Its magnetic state has less symmetry than its space group, as has any distortion that comes with it, which can split modes, and where it makes two kinds of one named point, the softer is listed. The lowest mode is 815i cm⁻¹ at q = (1/2, 0, 0).", "At Γ the optical modes are at 66i, 77, 86, 91, 98, 109, 111, 135, 143, 148, 149, 155, 155, 166, 166, 167, 167, 184, 186, 196, 198, 200, 203, 204, 209, 211, 213, 218, 227, 227, 229, 235, 235, 238, 238, 241, 241, 243, 246, 253, 255, 257, 259, 261, 262, 264, 265, 268, 269, 271, 273, 274, 275, 278, 281, 282, 286 (×2), 286, 288, 288, 289, 289, 293, 295, 295, 298, 302, 304, 306, 312, 317, 319, 320, 327, 330, 341, 341, 353, 357, 367, 415, 418, 427, 431, 444, 450, 455, 460, 460, 472, 478, 479, 496, 497, 505, 506, 509, 513, 520, 521, 556, 557, 560, 569, 657, 659, 661, 664, 673, 678, 681, 682, 705, 706, 708 and 708 cm⁻¹. The whole spectrum's top is 761 cm⁻¹.", "On the zone's boundary, where a wave doubles the cell, the lowest mode at each point is 815i cm⁻¹ at q = (1/2, 0, 0), 741i cm⁻¹ at q = (1/2, 0, 1/2), 740i cm⁻¹ at q = (1/2, 1/2, 1/2), 597i cm⁻¹ at q = (1/2, 1/2, 0), 480i cm⁻¹ at q = (0, 1/2, 1/2), 219i cm⁻¹ at q = (0, 1/2, 0) and 10 cm⁻¹ at q = (0, 0, 1/2).", "With every imaginary mode, which is 5.5% of all, taken as a real one of the same size, the sums over the zone give a mean frequency of 333 cm⁻¹, a zero-point energy of 61.9 meV per atom, and at 298 K an entropy of 19.9 and a heat capacity of 19.8 J/(K·mol of atoms). The lowest gap in the spectrum runs from 378 to 387 cm⁻¹."]}, "run_times": {"this_property": ["r²SCAN single point, 267 runs (spin-polarised): from 7.2 min (40 atoms, 96 k-points) to 75 min (80 atoms, 48 k-points) on 16 vCPUs (AMD EPYC), summing to 122 h.", "r²SCAN single point, with its SCF unconverged, 14 runs (80 atoms, 48 k-points, spin-polarised): 79 min to 3.9 h each on 16 vCPUs (AMD EPYC), summing to 34 h.", "r²SCAN single point, 7 runs (80 atoms, 48 k-points, spin-polarised): 2.1 to 4.6 h each on 32 vCPUs (AMD EPYC), summing to 26 h.", "phonopy, phonon spectrum and thermal properties from given force constants (40 atoms): 3 s on 4 vCPUs (Intel Xeon).", "Together these used 3325 vCPU-hours."]}}